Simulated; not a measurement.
{"formula": "V8CrMn2", "space_group": "C2/m", "property": "magnetocrystalline anisotropy and orbital moments", "method": {"name": "r²SCAN with spin–orbit coupling, in the projected form, by second variation, summed by tetrahedra, without the spins' canting", "program": "dft", "known_error": "On 20 ferromagnetic metals in our tests, given their measured structures and orders, it had the measured easy direction for 16 and the anisotropy constant within a factor of two for 10, but another order can reverse its sign. r²SCAN has no unique form for spins that can tilt. On 60 random magnets with small cells, in the DFT code but with smearing, older PAW data and coarser k-meshes, the spin–orbit part in its multicollinear form, which we trust less, differed from the projected form's by a median of 21%, and had the other sign for 6."}, "notes": ["The anisotropy is for 0 K, and includes the dipolar energy. We haven't tested the orbital moments against measurements.", "The remaining notes are on the crystal's structure and ground state.", "r²SCAN can give a metal moments that are too large, or that the real one lacks, and can choose the wrong order."], "values": {"anisotropy_constant_MJ_per_m3": 0.084, "anisotropy_energy_meV_per_magnetic_atom": 0.0093, "easy_axis": "b", "hard_axis": "[0.90 0 1]", "direction_is_clear_of_the_k_point_error": true, "orbital_moments_μB": {"spins along b": {"V1": -0.015, "V2": -0.013, "V3": -0.011, "Mn": 0.008}, "spins along [−0.11 0 1]": {"V1": -0.017, "V2": -0.012, "V3": -0.013, "Mn": 0.009}}}, "structure": {"cell": {"a": 14.989, "b": 2.952, "c": 6.655, "beta": 106.16}, "sites": [["V", "4i", 0.0914, 0, 0.4566], ["V", "4i", 0.183, 0, 0.9089], ["V", "4i", 0.3671, 0, 0.821], ["V", "4i", 0.4551, 0, 0.2668], ["Cr", "2a", 0, 0, 0], ["Mn", "4i", 0.2724, 0, 0.3636]], "relaxed_in": "r²SCAN", "starting_structure": "a calculated one from the Alexandria database"}, "ground_state": {"method": "r²SCAN", "program": "dft", "energy_above_hull_meV_per_atom": null, "magnetic_order": "antiferromagnetic"}, "notes_on_the_results": {"notes": ["In the calculated order, spins are opposed in all of the V2–V2 pairs at 2.52 Å and in all of the Mn–V1 pairs at 2.53 Å. An element's sites are numbered as they come in the structure. The real crystal's pattern can be another.", "Spin–orbit coupling is added to the collinear state by second variation. In r²SCAN the spin moments within atomic spheres are V1 ±0.92, V2 ±0.80, V3 ±0.70, V4 ±0.06, Mn ±2.47 μB. The magnetic atoms are taken to be those of V1, V2, V3 and Mn.", "The easiest direction is b. Spins along [−0.11 0 1] cost 0.0093 meV per magnetic atom more, and along [0.90 0 1], the hardest, 0.0130. The barrier between the first two is K = 0.084 MJ/m³, to within about 0.018 from the k-points and how they are summed.", "In meV per magnetic atom, the energy along [−0.11 0 1] less that along b is made of +0.0021 from spin–orbit coupling in second variation with smearing, −0.0002 from removing the smearing and +0.0074 from the dipolar fields between the atoms (without a sample's shape). Half the change in each element's spin–orbit energy is V −0.0008, Cr +0.0012, Mn +0.0018. That splits what two elements cause together equally between them, and would add up to the first part if second order were exact.", "Orbital moments are means over a site's atoms, projected on orthogonalised (Löwdin) atomic orbitals, in second variation, and positive where parallel to the atom's spin.", "The dipolar part is summed over the spin density of the run without spin–orbit coupling. It leaves out each atom's field on itself, taking an atom to be all the points that lie nearest to it. With touching spheres as the atoms, it would be +0.0070 meV per magnetic atom, in place of +0.0074.", "In its projected form, r²SCAN sees the spin density only along the direction that is being tested, so a tilt of the spins away from that direction has no exchange field. Symmetry lets the spins cant when they lie along some of these directions. The projected form leaves out the energy of that canting, which can exceed the whole anisotropy, and reverse its sign.", "The finest k-mesh has 3,240 points. The directions' energies are summed on it by tetrahedra, which have no smearing but converge more slowly with the k-mesh. The density, the spin and orbital moments and the elements' shares have a Gaussian smearing of 0.1 eV. The PAW data and the cutoff, of 528 eV, are the defaults of the DFT code.", "The remaining notes are on the crystal's structure and ground state.", "The energy above the hull isn't given."]}, "run_times": {"this_property": ["r²SCAN single point (11 atoms, 405 k-points, spin-polarised): 83 s on 8 vCPUs (Intel Xeon).", "NumPy and SciPy, dipolar sum over the spin density: 6 s on 8 vCPUs (Intel Xeon).", "r²SCAN single point with force-theorem magnetic anisotropy, continued from the converged state (11 atoms, 405 k-points, 3,240-point k-mesh for the non-self-consistent bands, spin-polarised): 22 min on 8 vCPUs (Intel Xeon).", "Together these used 3.1 vCPU-hours."]}}